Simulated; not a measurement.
{"formula": "AgZn3GaS5", "space_group": "P1", "property": "point defect", "of": {"defect": "Si on Ga's site", "site": ["Ga", "1a", 0.5057, 0.7268, 0.2027]}, "method": {"name": "r²SCAN supercell at one k-point, searched from several starting structures in PBEsol, corrected for its size, and set against HSE06's band edges", "program": "VASP 6.6.1, with our DFT code for the band edges and the permittivity, and pydefect 0.10.1 for the correction", "known_error": "Twenty donors' levels were 0.15 eV from measured ones on average, but the seven deeper than 0.1 eV were 0.4 off and the worst 1.4; formation energies were 0.5 eV off for Schottky and Frenkel pairs, nearly all in halides, and a like calculation of neutral oxygen vacancies was 0.8 eV off."}, "notes": ["The remaining notes are on the crystal's structure and ground state.", "r²SCAN puts Cu's and Ag's filled d levels too high, so such a compound's gap is typically 0.6 to 1.1 eV too narrow, and can close."], "caution": "Some of these results are doubtful; see the notes after them.", "values": {"host_band_gap_eV": 2.85, "stable_charges": null, "transition_levels": [{"charges": "+1/0", "above_valence_band_eV": null, "below_conduction_band_eV": null}, {"charges": "0/-1", "above_valence_band_eV": null, "below_conduction_band_eV": null}], "formation_energy_with_fermi_level_at_valence_band_top_eV": {"+1": -0.96, "0": null, "-1": 4.58}, "formation_energy_with_fermi_level_in_mid_gap_eV": 0.47, "growth_for_these_energies": {"favours_the_defect": "most", "chemical_potentials_from_elements_at_0_K_eV": {"Si": -0.69, "Ga": -0.94}, "in_equilibrium_with": ["the phases into which the crystal would decompose, in its place", "elemental Ag", "solid AgGaS₂ from the Materials Project", "solid SiS₂ from the Materials Project"]}, "unpaired_electrons": {"+1": 0, "0": 1, "-1": 0}}, "structure": {"cell": {"a": 6.339, "b": 6.667, "c": 10.193, "alpha": 70.97, "beta": 90, "gamma": 89.96}, "sites": [["Ag", "1a", 0, 0, 0], ["Ag", "1a", 0.4981, 0.1329, 0.4015], ["Zn", "1a", 0.0056, 0.7866, 0.407], ["Zn", "1a", 0.0064, 0.4077, 0.1982], ["Zn", "1a", 0.497, 0.3434, 0.9973], ["Zn", "1a", 0.5087, 0.9243, 0.8072], ["Zn", "1a", 0.512, 0.5241, 0.6027], ["Zn", "1a", 1.0029, 0.596, 0.8029], ["Ga", "1a", 0.0052, 0.1915, 0.6002], ["Ga", "1a", 0.5057, 0.7268, 0.2027], ["S", "1a", 0.1007, 0.1283, 0.4016], ["S", "1a", 0.1356, 0.5154, 0.6051], ["S", "1a", 0.1349, 0.3567, 1.0011], ["S", "1a", 0.1393, 0.9303, 0.784], ["S", "1a", 0.1457, 0.7206, 0.2161], ["S", "1a", 0.6025, 0.9985, 0.0085], ["S", "1a", 0.6338, 0.6, 0.7976], ["S", "1a", 0.6369, 0.7737, 0.4], ["S", "1a", 0.6377, 0.4181, 0.1877], ["S", "1a", 0.6456, 0.1926, 0.6179]], "relaxed_in": "r²SCAN", "starting_structure": "a calculated one from the Materials Project"}, "ground_state": {"method": "r²SCAN", "program": "our DFT code", "energy_above_hull_meV_per_atom": 13, "magnetic_order": "none"}, "notes_on_the_results": {"notes": ["Charges from +1 to −1 were calculated, in a supercell of 80 atoms whose images lie 12.0 Å apart. There, at one mean-value k-point, away from Γ, VASP relaxed 13 defect structures with PBEsol, and then, with r²SCAN, the best at each charge that the defect held. A relaxation stops, often at its first step in the second functional, once it is predicted to gain under 4 meV more in the first or 8 meV in the second, and that gain is counted. One that runs out of steps may have up to 50 meV left. The size correction (after Kumagai and Oba) uses a static permittivity of 8.5 to 8.9 by axis. Of two sites it is on the one that is lowest at a charge of +1, by 0.15 eV in PBEsol. Its other charges were started only there, and on another site its levels may differ.", "Aligned by the mean electrostatic potential, HSE06's valence-band top lies 0.48 eV below r²SCAN's, and its conduction-band bottom 0.21 eV above r²SCAN's, whose gap is 2.16 eV with the supercell's settings. Unless it is said below, a deep level stays put while those edges move, so its depth changes by that edge's shift.", "At a charge of +1, it has 4 S at 2.15 Å, where Ga had 4 S at 2.28 Å. At a charge of −1, it has 3 S at 2.24 to 2.28 Å and 1 Zn at 2.69 Å, where Ga had 4 S at 2.28 Å (of which 1 S is now 3.65 Å away), and lies 1.5 Å off the site. At a charge of 0 the defect has the localised electron. 30% of its orbital is on one Si, with 41% in all on three S nearby. The Si's 4 bonds to S, of 2.15 Å, lengthen by between 0.09 and 0.22 Å.", "These energies put the crystal 13 meV per atom above its competing phases of other formulas, which is within the functional's error, so it is taken as level with them, which narrows the chemical potentials' range or fixes them.", "These further numbers aren't settled. The distortion that traps the electron costs 0.98 eV, so that its light would peak at 1.76 eV.", "At a charge of 0 the electron is loosely trapped. In our tests such ones came out up to 1.1 eV deeper than in HSE06, so that charge's energy and levels aren't settled.", "These numbers aren't settled, and are only for information. The charges that came out stable are +1, 0 and −1. With the Fermi level at the valence-band top, the formation energy came out at 1.78 eV at a charge of 0. A localised carrier's energy is from an orbital of the distorted cell without it, and moves with its band edge from r²SCAN to HSE06. Counted from the valence-band top, the runs put the level (+1/0) at 2.74 eV and the level (0/−1) at 2.80 eV.", "With the Fermi level less than 0.96 eV above the valence-band top its energy is below zero, so it would form until it had pushed the Fermi level back.", "Only the nearest neighbours are listed, so longer bonds may be left out. HSE06 often makes so wide a gap too narrow, by a few tenths of an eV or, in the widest, by over 2 eV, so levels may lie further from one edge or both than is given, and one just inside the true gap may be missed. The edges' error also passes into the formation energies of charged states, and of those with a shallow or localised carrier."]}, "run_times": {"this_property": ["Our DFT code, r²SCAN single point (20 atoms, 24 k-points): 15 s on 4 vCPUs (AMD EPYC 9R45).", "Our DFT code, HSE06 single point (20 atoms, 24 k-points): 3.4 min on 16 vCPUs (AMD EPYC).", "Our DFT code, r²SCAN single point with band energies (20 atoms, 75 k-points, bands at 4 k-points): 51 s on 4 vCPUs (AMD EPYC 9R45).", "Our DFT code, r²SCAN DFPT Γ-point phonons, permittivity and Born charges with their ground state (20 atoms, 36 k-points, further k-points of its own for the field's response): 3.8 min on 16 vCPUs (AMD EPYC).", "pydefect, finite-size charge corrections, 15 runs: 2 to 4 s each on 4 vCPUs, summing to 34 s.", "Its runs, timed or not, include those on the perfect crystal, and any on an element, but not those behind its hull of competing phases."]}}